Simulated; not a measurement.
{"formula": "K4UO2(PO4)2", "space_group": "P4_2/nmc", "property": "elastic stiffness", "method": {"name": "r²SCAN, from the stresses under strains of about 1% with the atoms relaxed, at 0 K", "program": "dft", "known_error": "In our tests of r²SCAN on semiconductors and insulators without moments, the bulk modulus was typically 6% from the measured one (167 crystals), and the shear modulus 4%, mostly too high (57)."}, "notes": ["The constants are the independent ones, in Voigt's notation, with x along a and y in the plane of a and b.", "The first three moduli are a polycrystal's, as Hill's means of Reuss's and Voigt's bounds, and they give the sound speeds and the Debye temperature. The hydrostatic bulk modulus is a single crystal's, in the limit of zero pressure. The minimum conductivity is Cahill's estimate of what vibrations alone would carry in the same solid fully disordered, at high temperature, and isn't the crystal's.", "An elastically stable crystal can still have unstable vibrations.", "The values leave out spin–orbit coupling.", "The remaining notes are on the crystal's structure and ground state.", "Where empty 5f levels set the gap, that in r²SCAN can be far narrower than a hybrid functional's, and we haven't tested it against measurement.", "With spin–orbit coupling a gap in r²SCAN is usually too narrow, so it needn't be nearer the real one than the gap without."], "values": {"bulk_modulus_GPa": 53.7, "shear_modulus_GPa": 26.7, "young_modulus_GPa": 68.8, "poisson_ratio": 0.29, "elastically_stable": true, "elastic_constants_GPa": {"C11": 136, "C12": 25.4, "C13": 26.9, "C33": 72.6, "C44": 22.8, "C66": 14.0}, "density_g_per_cm3": 3.63, "hydrostatic_bulk_modulus_GPa": 51.6, "bulk_modulus_bounds_GPa": [51.6, 55.9], "shear_modulus_bounds_GPa": [23.9, 29.6], "universal_anisotropy_index": 1.3, "bulk_over_shear_modulus": 2.01, "young_moduli_along_x_y_z_GPa": [124, 124, 63.6], "linear_compressibilities_along_x_y_z_per_TPa": [4.45, 4.45, 10.5], "longitudinal_sound_speed_km_per_s": 4.96, "transverse_sound_speed_km_per_s": 2.71, "mean_sound_speed_km_per_s": 3.03, "debye_temperature_K": 353, "minimum_lattice_thermal_conductivity_W_per_m_K": 0.89}, "structure": {"origin_choice": 2, "cell": {"a": 6.901, "c": 11.843}, "sites": [["K", "8g", 0.25, 0.0024, 0.5784], ["U", "2a", 0.75, 0.25, 0.75], ["P", "4d", 0.25, 0.25, 0.331], ["O", "4c", 0.75, 0.25, 0.5961], ["O", "8g", 0.25, 0.0664, 0.902], ["O", "8g", 0.25, 0.075, 0.2457]], "relaxed_in": "r²SCAN", "starting_structure": "a calculated one from the Materials Project"}, "ground_state": {"method": "r²SCAN", "program": "dft", "energy_above_hull_meV_per_atom": 0, "magnetic_order": "none"}, "run_times": {"this_property": ["r²SCAN relaxation in a fixed cell for the elastic constants, 5 runs (34 atoms, 36 k-points): from 9 s (1 step) to 40 s (7 steps) on 16 vCPUs (AMD EPYC), summing to 2.4 min."]}}